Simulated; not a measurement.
{"formula": "AgCrF6", "space_group": "P-1", "property": "effective masses", "method": {"name": "r²SCAN+U+rVV10 without spin–orbit coupling or phonons, as the bare bands' conductivity masses, averaged over each edge's carriers at 300 K", "program": "The DFT code and BoltzTraP2 26.3.1"}, "notes": ["A carrier's mass is the harmonic mean over directions.", "The distance to the next band is the least at one k-point, among the states within 0.1 eV of the edge.", "A density-of-states mass is that of one band with both spins which would hold as many carriers.", "The moments are held in their order, which a real crystal may have lost at 300 K. Another order, even of nearly the same energy, can halve or double a heavy mass.", "These masses can depend strongly on the U, and with the same U two codes differed by a quarter in one of our tests. Real carriers in such a crystal may hop as small polarons, which are left out.", "Coordinates of k are in the reciprocal axes of the conventional cell.", "The remaining notes are on the crystal's structure and ground state.", "r²SCAN+U+rVV10 can choose the wrong magnetic order, or give one to a crystal that really has none.", "With a U, an order of the d orbitals can distort a crystal far more than it really does."], "caution": "Some of these results are doubtful; see the notes after them.", "values": {"electron_mass_mₑ": 5.6, "electron_masses_by_direction_mₑ": {"at 12° from [10−1]": 2.9, "at 19° from [111]": 7.2, "at 7° from [1−11]": 20}, "electron_density_of_states_mass_mₑ": 7.2, "effective_density_of_conduction_states_at_300_K_per_cm3": 4.8e+20, "conduction_bottom_at": "near k = (0.18, 0.15, 0.3)", "distance_to_the_next_conduction_band_of_its_spin_eV": 0.22, "distance_to_the_conduction_bottom_of_the_other_spin_eV": 1.8, "hole_mass_mₑ": 5.3, "hole_masses_by_direction_mₑ": {"at 17° from the normal to the ac plane": 4.1, "at 21° from [1−1−1]": 5.2, "at 11° from [01−1]": 7.5}, "hole_density_of_states_mass_mₑ": 5.3, "effective_density_of_valence_states_at_300_K_per_cm3": 3.1e+20, "valence_top_at": "near k = (−0.59, 0.01, 0.37)", "distance_to_the_next_valence_band_of_its_spin_eV": 0.18, "distance_to_the_valence_top_of_the_other_spin_eV": 0.41}, "structure": {"cell": {"a": 4.845, "b": 4.95, "c": 5.362, "alpha": 113.64, "beta": 91.51, "gamma": 118.93}, "sites": [["Ag", "1a", 0, 0, 0], ["Cr", "1f", 0.5, 0, 0.5], ["F", "2i", 0.1284, 0.5903, 0.2852], ["F", "2i", 0.2753, 0.1542, 0.7207], ["F", "2i", 0.4389, 0.1729, 0.2652]], "relaxed_in": "r²SCAN+U+rVV10 (U = 1 eV on Cr)", "starting_structure": "a calculated one from the Alexandria database"}, "ground_state": {"method": "r²SCAN+U+rVV10", "program": "dft", "energy_above_hull_meV_per_atom": 0, "magnetic_order": "ferrimagnetic"}, "notes_on_the_results": {"notes": ["HSE06 puts the conduction bottom at zone-boundary point k = (0, 0.5, 0), so the electrons' masses may differ from these.", "The gap of these bands, 0.69 eV, is well under HSE06's, 2.44, but HSE06 can overstate the gaps of such compounds, so either may be the nearer.", "The remaining notes are on the crystal's structure and ground state.", "The crystal's relaxation began in space group C2/m with 8 atoms in the primitive cell, and didn't keep that symmetry.", "The crystal has moments on Ag, which has no U, and in our tests on such compounds the gap in r²SCAN+U+rVV10 was typically a third of HSE06's."], "on_the_method": {"known_error": "We have no test on magnets or on bands as narrow as its electrons' and holes', whose masses depend strongly on the functional and the U, and whose real carriers often hop as small polarons."}}, "run_times": {"this_property": ["r²SCAN+U+rVV10 single point with band energies, 6 runs (8 atoms, 432 k-points, spin-polarised): from 14 s (bands at 2 k-points) to 26 s (bands at 320 k-points) on 16 vCPUs (AMD EPYC), summing to 1.9 min.", "BoltzTraP2, band interpolation and Boltzmann transport (8 atoms, 6 bands, 832 irreducible k-points): 24 s on 4 vCPUs (AMD EPYC).", "Together these used 33 vCPU-minutes."]}}